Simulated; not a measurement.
{"material": "amorphous Zr₆₄Lu₁₈La₁₃Hf₅ oxide", "family": "amorphous high-κ oxides", "design": {"base": "Zr", "second": "Lu", "second_percent": 18, "third": "Hf", "third_percent": 5, "fourth": "La", "fourth_percent": 13, "nitrogen": 0}, "nominal_atomic_percent": {"Hf": 1.76, "La": 4.57, "Lu": 6.33, "O": 64.85, "Zr": 22.5}, "method": "The learned potential PET-MAD-S 1.6 cooled 6 melts of about 99 atoms (starting temperature 3600 to 4500 K) at 82 to 240 K/ps, with its pressure corrected to DFT's, to 45% of their starting temperature, and then to 300 K in a few ps. r²SCAN+rVV10 then relaxed each glass's atoms and volume at 0 K. Springs kept the hot anions from pairing. So fast a quench leaves more disorder than a real glass has, and the composition may really crystallise or unmix. VASP then calculated the cells in r²SCAN+rVV10 at one k-point, without spin. A cell counts as relaxed if no force is over 0.15 eV/Å. A learned potential proposes how the ions follow a strain or a field, and directions in which it slides are pinned. That can leave one cell's modulus a fifth too high. The moduli are Voigt's averages, an upper bound. Neighbours are counted within 1.32 times the cation's usual distance to its three nearest anions, and their means are over the cations. The mean bond length averages each kind of bond's median. The formation energy is from the elements' crystals and molecules, whose runs had their own cutoff and k-meshes, with no correction. The electrons' responses are plain r²SCAN's. The spectrum is of independent electrons on a finer mesh, with the empty bands raised by HSE06's shift. Tauc's line is fitted where α is 30,000 to 200,000 per cm, and no gap is given where it ends well below the cells' lowest transitions. The index is at 633 nm, from ε∞ in a finite field, with that spectrum's dispersion.", "check_against_measurements": {"summary": "Against measurements on dense films and bulk glasses of oxides and oxynitrides, this method's mean error, and its root-mean-square error in a change, were: density 1% low and 5% (45 cases); Young's modulus 18% low and 21% (29 cases); index 1% high and 3% (34 cases); dielectric constant κ 3% low and 37% (76 cases); Tauc gap 13% low and 23% (31 cases, and 1 with no value). Over amorphous materials of all sorts, they were 1% high and 2% for 50 bond lengths, and 1% high and 13% for 53 coordination numbers. No formation energy or thermal conductivity was compared.", "properties": {"density": {"bar": "met", "least_change_taken_as_resolved": "12%"}, "Young's modulus": {"bar": "missed, with an error in a change of 21% (23% among films), against a bar of 11% and 64% for predicting no change", "least_change_taken_as_resolved": "26%"}, "refractive index": {"bar": "missed, with an error in a change of 4.1% among films, against a bar of 3.5% and 19% for predicting no change", "least_change_taken_as_resolved": "7%"}, "dielectric constant κ": {"bar": "missed, with an error in a change of 37% (45% among films), against a bar of 15% and 90% for predicting no change", "least_change_taken_as_resolved": "57%"}, "Tauc gap": {"bar": "missed, with an error in a change of 23%, against a bar of 9% and 39% for predicting no change", "least_change_taken_as_resolved": "26%"}, "mean bond length": {"bar": "missed, with an error in a change of 2.7% among films, against a bar of 2% and 22% for predicting no change", "least_change_taken_as_resolved": "4%"}, "mean coordination number": {"bar": "missed, with an error in a change of 13% (15% among films), against a bar of 10% and 69% for predicting no change", "least_change_taken_as_resolved": "17%"}}}, "known_limit": "In the comparison with measurements, five of nine films with much La or Zr had a calculated κ of 1.6 to 1.8 times the measured one, though two of LaLuO₃ had a third too little. So a rise in κ that comes from adding either may not be real.", "density_g_per_cm3": {"mean": 6.347, "standard_error": 0.024, "cells": 6}, "youngs_modulus_gpa": {"mean": 116.395, "standard_error": 3.795, "cells": 6}, "refractive_index": {"mean": 2.115, "standard_error": 0.008, "cells": 4}, "static_dielectric_constant": {"mean": 21.617, "standard_error": 0.614, "cells": 4}, "tauc_gap_ev": {"mean": 5.188, "standard_error": 0.033, "cells": 4}, "mean_coordination": {"mean": 6.378, "standard_error": 0.03, "cells": 6}, "mean_bond_length_angstrom": {"mean": 2.197, "standard_error": 0.005, "cells": 6}, "formation_energy_ev_per_atom": {"mean": -3.695, "standard_error": 0.003, "cells": 6}, "reuss_lower_bound_on_youngs_modulus_gpa": 99.216, "neighbours": {"Hf": {"O": {"number": 6.636, "median_distance_angstrom": 2.114}}, "La": {"O": {"number": 7.519, "median_distance_angstrom": 2.51}}, "Lu": {"O": {"number": 6.216, "median_distance_angstrom": 2.237}}, "O": {"Hf": {"number": 0.189, "median_distance_angstrom": 2.114}, "La": {"number": 0.526, "median_distance_angstrom": 2.51}, "Lu": {"number": 0.596, "median_distance_angstrom": 2.237}, "Zr": {"number": 2.142, "median_distance_angstrom": 2.117}}, "Zr": {"O": {"number": 6.172, "median_distance_angstrom": 2.117}}}, "spectrum": {"note": "Near and below the gap it includes the defect states that so fast a quench leaves.", "photon_energy_ev": [4.2, 4.7, 5.2, 5.7, 6.2, 6.7, 7.2, 7.7, 8.2], "epsilon_2": [0.0, 0.0, 0.048, 0.484, 1.712, 3.528, 4.812, 5.332, 5.375]}, "notes_on_the_results": {"remarks": ["1 of the 6 melts showed Bragg peaks at first, and ended amorphous only when cooled again, faster.", "HSE06's highest filled and lowest empty levels at Γ, which may be a defect's, lie 5.28, 5.00, 5.06, 5.03 eV apart in the cells. It puts the six levels on each side of the gap 1.13 eV further apart, on average, than r²SCAN does.", "Tauc's line is fitted to the cells' mean r²SCAN spectrum of independent electrons, raised by that much, where α is 30,000 to 200,000 cm⁻¹. α first reaches 10,000 cm⁻¹ at 5.35 eV and 100,000 cm⁻¹ at 5.95 eV.", "The cells' own indices are 2.117, 2.134, 2.115, 2.095, and those cells' mean density is 6.372 g/cm³."]}, "run_times": ["melt and quench on the learned potential PET-MAD-S 1.6 (with VASP's single points, to correct its pressure), 6 runs (97 to 102 atoms): 3,877 to 8,002 s each on 4 vCPUs (AMD EPYC, Intel Xeon).", "r²SCAN+rVV10 relaxation in VASP, 6 runs (97 to 102 atoms): 1,067 to 8,868 s each on 16 vCPUs (AMD EPYC, Intel Xeon).", "r²SCAN response to a field in VASP, 4 runs (97 to 102 atoms): 2,878 to 5,577 s each on 16 vCPUs (AMD EPYC).", "r²SCAN+rVV10 force constants in VASP, 4 runs (97 to 102 atoms): 886 to 1,566 s each on 16 vCPUs (AMD EPYC, Intel Xeon).", "r²SCAN+rVV10 elastic constants in VASP, 6 runs (97 to 102 atoms): 1,548 to 3,014 s each on 16 vCPUs (AMD EPYC).", "HSE06 levels in VASP, 4 runs (97 to 102 atoms): 447 to 1,025 s each on 16 vCPUs (AMD EPYC, Intel Xeon).", "r²SCAN optical spectrum in VASP, 4 runs (97 to 102 atoms): 822 to 1,597 s each on 16 vCPUs (AMD EPYC, Intel Xeon)."]}